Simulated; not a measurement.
{"formula": "ZnNiTiO4", "space_group": "Imma", "property": "lattice thermal conductivity", "of": {"temperature_K": 600}, "method": {"name": "the phonons' Boltzmann equation with three-phonon, four-phonon and isotope scattering but none by spins, and wave-like tunnelling between branches, on forces from r²SCAN+U", "program": "The DFT code, phono3py 4.13 and FourPhonon 1.3, with our own scripts for the force constants", "known_error": "In our test of r²SCAN near 300 K on 7 crystals with such strongly damped phonons, it was typically a factor of 1.4 from the measured value, and mostly too low. None of those was a metal or a magnet, or held hydrogen."}, "notes": ["The crystal is taken as perfectly ordered, and any mixing of its elements on one kind of site, as in a solid solution, would usually lower the conductivity, and greatly if their masses differ widely.", "The conductivity is a mean over directions, for the perfect lattice as it is at 0 K, whether or not that survives to this temperature.", "The force constants were fitted to the forces in 50 randomly displaced supercells, with Born charges found by perturbation theory with PBEsol+U, on the crystal as relaxed in that, with a U of 6.2 eV on Ni.", "The forces are those of the antiferromagnetic state that was calculated, at 0 K. Heat that the spins carry is left out, and so is their scattering of phonons. That scattering would lower the lattice's part, above all where the spins are disordered. In our test at 300 K, MnF₂, MnO and MnTe, and NiO and Fe₂O₃ with a U, came out at 0.7 to 1.4 times their measured conductivities, but Cr₂O₃ at 3.4 times.", "The strongest bonds set the cubic forces' share, which says little of a loosely held atom.", "The carriers' medians are weighted by the heat that each mode carries, and that of the free path needn't be the product of the other two. These medians follow whichever modes still carry the heat, so more scattering can raise them.", "Branches are counted from the lowest at each wavevector.", "The phonons' mesh has 490 wavevectors, and a listed mode's share of the heat is that of all its equivalent wavevectors together. The modes nearest Γ also stand for the longer waves that the mesh misses, so their shares, and those of the lowest frequencies, depend on the mesh. The four-phonon rates are sampled at random, so the lifetime and share of a mode that is scattered mostly that way can be far off.", "Tunnelling between branches is in the conductivity, and is left out of the shares of the heat and of the medians.", "The heat capacity and the diffusivity too are the vibrations' alone.", "Wavevectors q are in the reciprocal axes of the conventional cell.", "The remaining notes are on the crystal's structure and ground state.", "In our tests on oxides of divalent Mn or Ni, the gap in r²SCAN with a U was mostly too narrow, by up to 1.8 eV.", "r²SCAN+U can choose the wrong magnetic order, or give one to a crystal that really has none."], "caution": "Some of these results are doubtful; see the notes after them.", "structure": {"cell": {"a": 5.895, "b": 5.98, "c": 8.424}, "sites": [["Zn", "4e", 0, 0.25, 0.6353], ["Ni", "4c", 0.25, 0.25, 0.25], ["Ti", "4a", 0, 0, 0], ["O", "8h", 0, 0.0142, 0.2296], ["O", "8i", 0.224, 0.25, 0.0005]], "relaxed_in": "r²SCAN+U (U = 2.4 eV on Ni and 1.4 eV on Ti)", "starting_structure": "a calculated one from the Alexandria database"}, "values": {"conductivity_W_per_m_K": 5.6, "conductivity_by_axis_W_per_m_K": {"a": 5.0, "b": 7.2, "c": 4.6}, "isotopically_pure_conductivity_W_per_m_K": 5.6, "conductivity_in_100_nm_grains_W_per_m_K": 4.1, "conductivity_by_axis_within_one_100_nm_grain_W_per_m_K": {"a": 3.5, "b": 5.5, "c": 3.2}, "frequency_below_which_heat_is_carried_in_100_nm_grains_cm-1": {"50%": 85, "90%": 275}, "percent_of_heat_by_the_lowest_three_branches_in_100_nm_grains": 68, "lattice_thermal_diffusivity_mm2_per_s": 1.5, "isochoric_heat_capacity_MJ_per_m3_K": 3.63, "heat_carriers": {"median_free_path_nm": 31, "median_speed_km_per_s": 3.6, "median_lifetime_ps": 7.6, "percent_of_heat_capacity_that_carries_half_the_heat": 0.49}, "frequency_below_which_heat_is_carried_cm-1": {"50%": 67, "90%": 222}, "percent_of_heat_by_frequency_cm-1": {"0 to 50": 29, "50 to 100": 44, "100 to 150": 9, "150 to 200": 4, "200 to 250": 5, "250 to 300": 2, "300 to 350": 2, "over 350": 4}, "percent_of_heat_by_branch": {"1": 27, "2": 34, "3": 17, "4": 2, "5": 3, "6": 1, "7 to 42": 17}, "modes_that_carry_the_most_heat": [{"branch": 2, "at": "q = (0, 1/7, 0)", "equivalent_wavevectors": 2, "frequency_cm-1": 32, "speed_km_per_s": 4.0, "lifetime_ps": 60, "percent_of_heat": 4.3}, {"branch": 3, "at": "q = (1/7, 0, 0)", "equivalent_wavevectors": 2, "frequency_cm-1": 57, "speed_km_per_s": 6.9, "lifetime_ps": 20, "percent_of_heat": 4.2}, {"branch": 2, "at": "q = (1/7, 1/7, 0)", "equivalent_wavevectors": 4, "frequency_cm-1": 47, "speed_km_per_s": 3.9, "lifetime_ps": 31, "percent_of_heat": 3.6}, {"branch": 1, "at": "q = (0, 0, 1/5)", "equivalent_wavevectors": 2, "frequency_cm-1": 31, "speed_km_per_s": 3.7, "lifetime_ps": 55, "percent_of_heat": 3.4}, {"branch": 3, "at": "q = (0, 0, 1/5)", "equivalent_wavevectors": 2, "frequency_cm-1": 54, "speed_km_per_s": 6.7, "lifetime_ps": 16, "percent_of_heat": 3.1}, {"branch": 2, "at": "q = (1/7, 1/7, 1/5)", "equivalent_wavevectors": 8, "frequency_cm-1": 57, "speed_km_per_s": 3.9, "lifetime_ps": 15, "percent_of_heat": 3.1}, {"branch": 1, "at": "q = (1/7, 1/7, 0)", "equivalent_wavevectors": 4, "frequency_cm-1": 44, "speed_km_per_s": 3.7, "lifetime_ps": 28, "percent_of_heat": 2.9}, {"branch": 2, "at": "q = (1/7, 0, 0)", "equivalent_wavevectors": 2, "frequency_cm-1": 31, "speed_km_per_s": 3.8, "lifetime_ps": 39, "percent_of_heat": 2.5}], "heat_capacity_weighted_anharmonic_linewidth_percent_of_frequency": 7.7, "cubic_forces_at_classical_thermal_displacements_percent_of_harmonic": 24, "four_phonon_percent_of_heat_carrying_phonons_scattering": 17, "tunnelling_percent_of_conductivity": 15}, "ground_state": {"method": "r²SCAN+U", "program": "dft", "energy_above_hull_meV_per_atom": 18, "magnetic_order": "antiferromagnetic"}, "notes_on_the_results": {"notes": ["The conductivity would be 21% higher without four-phonon scattering, and 1% lower in the relaxation-time approximation.", "Our own correction for the longest sound waves, which phono3py's mesh samples poorly, gives 15% of the conductivity.", "The grains' walls are taken to scatter every phonon. The conductivity in grains includes 0.85 W/(m K) of tunnelling, which was calculated again with the walls' scattering added to the modes' widths. The values by axis within one grain include tunnelling.", "Tunnelling isn't calculated again for the mean values without four-phonon scattering and with one isotope of each element, but is held at 0.85 W/(m K).", "By the fitted force constants, the lowest optical mode at Γ is 93 cm⁻¹, moving the atoms mostly along a, with 94% of its kinetic energy on Ti; and the lowest mode of the waves that double the cell, at q = (1/2, 0, 1/2), is 77 cm⁻¹, moving the atoms mostly along b, with 71% of its kinetic energy on Ti, 15% on Zn and 12% on O. A mode can be low because its atoms are heavy, so these shares needn't show which atom is held most loosely.", "At 600 K its phonons are strongly damped. Heat then also shifts their frequencies, which is left out, and can change the value by a third or more.", "A separate calculation of its harmonic spectrum, by frozen waves, found no imaginary mode at its own wavevectors.", "The remaining notes are on the crystal's structure and ground state.", "The crystal lies 18 meV per atom above another structure of this formula, one built by analogy with a form of ZnNiGeO₄, in space group P4_122."]}, "run_times": {"this_property": ["Drawing of randomly displaced supercells: 3 s on 4 vCPUs (AMD EPYC).", "r²SCAN+U single point, 54 runs (spin-polarised): from 25 s (84 atoms, 2×2×2 k-mesh) to 2.9 min (140 atoms, 12 k-points) on 16 vCPUs (AMD EPYC), summing to 61 min.", "PBEsol+U single point (28 atoms, 36 k-points, spin-polarised): 20 s on 4 vCPUs (AMD EPYC).", "PBEsol+U single point (28 atoms, 150 k-points, spin-polarised): 16 s on 16 vCPUs (AMD EPYC).", "PBEsol+U relaxation (28 atoms, 36 k-points, spin-polarised, 5 steps): 14 s on 16 vCPUs (AMD EPYC).", "PBEsol+U single point with band energies, 3 runs (28 atoms, 150 k-points, spin-polarised): from 17 s (bands at 7 k-points) to 29 s (bands at 72 k-points) on 16 vCPUs (AMD EPYC), summing to 64 s.", "PBEsol+U DFPT permittivity and Born charges with their ground state (28 atoms, 72 k-points, further k-points of its own for the field's response, spin-polarised): 1.7 min on 16 vCPUs (AMD EPYC).", "phono3py and FourPhonon, phonon Boltzmann transport with three-phonon scattering and randomly sampled four-phonon processes, after a fit of force constants to given forces (14 atoms, 490 three-phonon q-points): 3.5 min on 16 vCPUs (AMD EPYC).", "Together these used 18 vCPU-hours."]}}